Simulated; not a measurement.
{"formula": "Sr2SmSbO6", "space_group": "P2_1/c", "property": "Bader charges", "method": {"name": "r²SCAN, with Bader's analysis of the density", "program": "our DFT code", "known_error": "In our tests on ten compounds of lanthanides with 4f in the core, our DFT code's charge on the lanthanide was 0.03 to 0.08 e higher than VASP's, and no other element's differed by more."}, "notes": ["A Bader charge is not an oxidation state: in a salt it's usually smaller, and in an alloy it also counts how the atoms share the space.", "Our own script averages the atoms' charges, and gives any maximum of the density on a bond between two like atoms of a non-metal or metalloid to those atoms.", "The values leave out spin–orbit coupling.", "The remaining notes are on the crystal's structure and ground state.", "Sm is calculated as trivalent, with its 4f electrons held in the core, so their moment and levels are left out. Its PAW file is pslibrary's, regenerated with an added f projector that was set by agreement with VASP.", "Sm's empty 4f level may really lie below the conduction band, and narrow the gap.", "The gap in r²SCAN is usually too narrow, unless a real 4f level lies inside it.", "The ground state's values with spin–orbit coupling are our DFT code's without it, plus the changes that VASP finds in r²SCAN, since our DFT code can't add it with our PAW files that hold 4f electrons in the core."], "caution": "The crystal's structure or ground state is in some doubt; see the notes after the results.", "structure": {"cell": {"a": 5.859, "b": 5.948, "c": 10.159, "beta": 124.89}, "sites": [["Sr", "4e", 0.2602, 0.0388, 0.7503], ["Sm", "2a", 0, 0, 0], ["Sb", "2d", 0.5, 0, 0.5], ["O", "4e", 0.1845, 0.0268, 0.2691], ["O", "4e", 0.2714, 0.6933, 0.0429], ["O", "4e", 0.3582, 0.2276, 0.0473]], "relaxed_in": "r²SCAN", "starting_structure": "a calculated one from the Materials Project"}, "values": {"mean_charges_e": {"Sr": 1.62, "Sm": 2.17, "Sb": 3.04, "O": -1.41}, "mean_basin_volumes_Å3": {"Sr": 16.8, "Sm": 14.9, "Sb": 8.9, "O": 14.6}}, "ground_state": {"method": "r²SCAN", "program": "our DFT code", "energy_above_hull_meV_per_atom": 0, "magnetic_order_without_4f_moments": "none"}, "notes_on_the_results": {"notes": ["The remaining notes are on the crystal's structure and ground state.", "Learned potentials relaxed some other structures of this formula and put them higher, and DFT didn't calculate them, so one may still be lower."]}, "run_times": {"this_property": ["Our DFT code, r²SCAN single point with Bader charges (20 atoms, 140 k-points): 12 s on 16 vCPUs (AMD EPYC)."]}}